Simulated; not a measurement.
{"material": "amorphous SiO₂/largely crystalline HfO₂ with an oxide layer of Mo, at 10.9×10¹⁴ cations/cm²", "family": "thinner and thicker dipole layers between amorphous silica and largely crystalline hafnia", "design": {"dopant": "Mo", "codopant": null, "share": 50, "cations": 12}, "added_cations_1e14_per_cm2": {"Mo": 10.88}, "method": "Learned potentials made this structure. NEP89 quenched the two films, and PET-MAD relaxed them, and then, with every mass set to 25 u, melted the middle of the stack at 5000 K, held it at 3200 K for 4.5 ps, cooled it to 1400 K in 9 ps and then to 100 K, and relaxed it. r²SCAN at 500 eV (PAW, Γ point, dipole correction) then relaxed it for up to 12 steps, towards 0.12 eV/Å. Atoms tagged 0 stayed where the potentials put them, and those tagged 2 moved as one body. The undoped stacks' and crystalline oxides' values were calculated beforehand in the DFT code, with the same PAW files. A threshold shift is the vacuum step of a blank, which is the same stack with a layer of HfO₂, less this stack's. The blank's layer has as many cations as this one. What HSE06 adds to the blank is taken from a blank with eight. No cell was tested for whether bonds still join the silica to the hafnia.", "check_against_measurements": "At this dose the method failed its check. With La, Al and Y, mean shifts from the blank were 0.37 V off, where predicting no shift gives 0.29, though the three came out in the measured order. From the stack with no layer, which wasn't the check's zero, they were 0.20 V off. The measured values were interpolated or scaled from other doses, and the other elements and quantities are unchecked at this one. No measured shift was compared for Mo.", "limits": "There is no silicon channel, gate metal or fixed charge, and the layer was put at the interface by hand. The potentials have no explicit long-range electrostatics. PET-MAD's energies favour large dipoles more than r²SCAN's do, so it probably exaggerates differences between layers. The slab's free faces can set its gap. The melt's height is fixed by an assumed volume for each oxide, which the added thickness mostly repeats.", "note": "This is one small glass. Its step scatters from glass to glass by 0.6 to 1.2 V, depending on the layer, so only the mean of many is a prediction. A state's shares are as the DFT code divides it among the atoms, and another division would give other shares.", "zero_of_the_shifts": "The blank only adds HfO₂ to HfO₂, which should shift nothing, yet its vacuum step lies 0.41 ± 0.05 V from that of the stack with no layer, for an unknown cause. So the zero of these shifts is unsure by about that much, and those from the blank were mostly more negative than the measured ones.", "threshold_shift_of_all_cells_V": {"mean": -0.455, "standard_error": 0.092, "cells": 126, "mean_from_the_stack_with_no_layer": -0.041}, "r2SCAN": {"vacuum_step_hafnia_less_silica_eV": -1.318, "slab_gap_eV": 1.864, "highest_filled_state_shares": {"Si": 0.0, "O": 0.95, "Hf": 0.04, "Mo": 0.01}, "lowest_empty_state_shares": {"Si": 0.02, "O": 0.37, "Hf": 0.0, "Mo": 0.61}, "threshold_shift_V": -0.611, "largest_force_left_eV_per_angstrom": 0.413, "dopants": {"Mo": {"effective_coordination_number": 4.07, "oxygen_bond_angstrom": 1.797, "share_of_its_oxygens_on_Si": 0.17, "share_of_its_oxygens_on_Hf": 0.38}}, "Si_O_Si_bridges": 44, "oxygens_on_one_Si": 8, "O_O_bonds": 0}, "structure_from_the_learned_potentials": {"cell_angstrom": [10.5, 10.5, 33.0], "elements": "Si Si O O Si O O Si O Si Si Si O O O O Si Si O O O O Si O O O O O Si O Si O O O O O Si O Si O Si O O O O O O O O O Si O Si Si Si Si O Si O O O O O Si Si O O O O O O Si O Hf O Hf O O O O O O O O O Hf O Hf Hf O O O O O O Hf Hf O Hf Hf O O O O O O Hf Hf O Hf Hf Hf O O Hf O Hf O O Hf O Hf O O Hf Hf O Hf O O O O O O Hf O O O O Hf O Hf O O O O O Mo O O O O O O Mo O O O Mo Mo O Mo Mo Mo O O O O Mo O Mo O O O O O O O O O O O Mo O O Mo O Mo O O O O", "tags": "011000010001101000101101010110100101011010111000000101110001111011010101222121111121211212211212111121122221112122212222222212112221112211221111111111111111111111111111111111111111111111111111", "positions_angstrom": [[4.136, 7.156, 6.366], [8.561, 0.505, 10.422], [7.612, 1.837, 10.52], [8.192, 3.64, 8.685], [0.783, 10.255, 6.018], [3.46, 0.611, 9.051], [5.888, 6.121, 8.585], [2.774, 6.572, 10.761], [10.328, 5.417, 7.963], [1.398, 2.364, 6.512], [1.23, 7.497, 5.938], [3.832, 10.408, 13.087], [8.095, 9.437, 10.578], [1.045, 3.868, 6.088], [1.891, 3.667, 9.325], [9.166, 0.664, 8.884], [3.33, 0.616, 7.443], [4.938, 7.411, 8.982], [3.689, 10.457, 11.475], [4.761, 0.127, 6.904], [2.82, 8.755, 19.699], [7.876, 5.53, 13.719], [5.347, 4.935, 7.563], [0.53, 0.354, 13.826], [4.253, 4.158, 8.472], [6.653, 8.13, 15.097], [7.31, 9.97, 7.119], [1.446, 6.552, 9.839], [9.149, 8.21, 10.895], [4.71, 5.647, 6.247], [8.438, 3.228, 10.205], [0.608, 2.029, 7.893], [0.932, 1.259, 5.383], [1.509, 1.347, 10.464], [3.703, 7.352, 7.925], [3.394, 5.084, 10.875], [5.804, 9.42, 7.188], [3.873, 2.556, 10.67], [8.655, 5.482, 12.29], [8.168, 1.87, 6.738], [0.829, 2.462, 9.47], [9.794, 10.191, 6.615], [7.233, 3.035, 15.763], [2.948, 1.195, 13.503], [1.04, 2.994, 13.712], [0.265, 6.257, 5.494], [1.03, 7.616, 7.567], [5.348, 8.243, 6.12], [2.071, 10.156, 7.037], [5.714, 8.797, 8.691], [7.937, 3.423, 7.111], [10.035, 2.976, 10.263], [8.584, 0.428, 7.362], [1.569, 1.556, 14.245], [3.412, 3.865, 9.825], [0.462, 4.485, 13.945], [6.418, 3.913, 6.934], [10.377, 4.962, 6.401], [2.784, 7.264, 5.51], [4.099, 7.448, 10.37], [8.488, 6.963, 11.671], [8.053, 4.397, 11.247], [2.333, 2.815, 18.34], [0.256, 6.779, 8.732], [9.992, 10.108, 12.811], [9.601, 7.623, 9.448], [2.973, 2.084, 6.814], [10.375, 8.851, 11.793], [0.846, 8.879, 5.167], [10.199, 5.068, 12.626], [8.918, 4.305, 6.156], [3.128, 1.115, 10.507], [3.438, 0.298, 27.769], [10.058, 7.296, 26.305], [5.924, 2.046, 26.005], [8.491, 5.586, 23.762], [5.922, 5.545, 26.012], [10.422, 8.912, 18.549], [8.951, 4.344, 19.085], [3.823, 3.87, 20.561], [4.486, 7.427, 24.177], [10.182, 0.155, 21.008], [0.673, 9.044, 26.013], [9.733, 5.527, 22.206], [0.671, 5.547, 26.018], [0.544, 7.172, 22.308], [4.676, 5.602, 22.377], [2.145, 2.047, 27.397], [5.77, 0.347, 22.475], [8.687, 3.795, 27.774], [8.648, 2.051, 25.81], [9.996, 10.151, 23.891], [7.441, 0.419, 23.817], [3.4, 2.053, 25.813], [4.71, 2.046, 15.352], [10.058, 3.796, 26.302], [3.069, 2.013, 23.746], [8.016, 5.564, 16.768], [0.44, 3.795, 22.458], [8.244, 2.286, 23.548], [5.923, 9.045, 26.01], [7.334, 2.09, 19.084], [9.677, 3.941, 24.213], [3.399, 9.044, 25.816], [3.436, 3.796, 27.771], [8.645, 5.545, 25.817], [2.144, 5.545, 27.402], [6.385, 0.404, 18.497], [2.03, 0.315, 24.091], [8.355, 8.97, 23.611], [2.144, 9.044, 27.4], [3.003, 9.06, 23.753], [8.687, 0.298, 27.764], [8.685, 7.296, 27.775], [7.393, 9.044, 27.398], [9.76, 7.302, 24.151], [10.061, 0.296, 26.297], [6.246, 3.795, 27.823], [3.395, 5.545, 25.815], [7.395, 2.047, 27.394], [3.435, 7.295, 27.77], [4.811, 0.296, 26.299], [6.248, 0.298, 27.823], [0.995, 3.794, 27.829], [3.11, 5.508, 23.694], [7.393, 5.544, 27.4], [1.948, 3.726, 23.885], [5.442, 3.67, 22.227], [0.998, 0.297, 27.823], [0.995, 7.298, 27.833], [6.245, 7.296, 27.826], [9.283, 8.384, 21.841], [7.184, 7.109, 23.65], [4.362, 1.94, 22.239], [4.807, 3.796, 26.298], [8.647, 9.042, 25.815], [4.481, 3.736, 24.124], [10.203, 1.89, 23.254], [0.673, 2.048, 26.01], [4.808, 7.294, 26.299], [6.818, 2.05, 21.998], [5.577, 7.448, 22.476], [7.127, 4.062, 23.504], [4.258, 9.089, 22.108], [0.874, 3.752, 20.409], [2.222, 8.047, 17.235], [8.819, 9.377, 13.698], [2.384, 4.114, 19.604], [9.026, 9.188, 16.352], [2.005, 7.265, 23.853], [5.924, 5.219, 15.252], [5.376, 0.193, 13.562], [1.73, 1.777, 22.032], [1.645, 5.554, 14.303], [7.966, 4.608, 15.406], [5.186, 9.165, 18.269], [0.138, 6.373, 17.447], [4.683, 1.552, 17.892], [1.133, 7.377, 18.364], [9.202, 8.633, 19.902], [7.964, 9.878, 19.356], [7.82, 9.604, 15.295], [2.283, 7.359, 14.022], [7.994, 3.44, 20.114], [0.523, 7.356, 20.305], [5.269, 7.386, 20.397], [1.465, 9.161, 22.295], [2.348, 5.768, 18.959], [0.597, 0.364, 22.455], [4.599, 0.234, 24.168], [4.502, 8.913, 19.898], [2.027, 1.714, 15.819], [3.75, 6.997, 15.239], [2.231, 7.089, 12.209], [9.794, 4.313, 15.093], [0.898, 8.1, 14.559], [5.288, 6.683, 12.954], [6.664, 4.486, 20.696], [8.371, 7.24, 19.507], [3.858, 4.063, 16.707], [9.062, 3.058, 21.55], [6.756, 0.103, 16.457], [6.228, 1.718, 14.374], [1.773, 5.476, 22.137], [6.804, 9.105, 22.226], [5.455, 6.779, 14.624], [3.282, 9.005, 13.676], [3.533, 2.421, 16.821], [7.872, 0.93, 14.417], [9.498, 0.724, 11.741], [6.281, 2.87, 13.165], [5.374, 0.101, 20.325]]}, "structure_after_r2SCAN": {"cell_angstrom": [10.5, 10.5, 33.0], "elements": "Si Si O O Si O O Si O Si Si Si O O O O Si Si O O O O Si O O O O O Si O Si O O O O O Si O Si O Si O O O O O O O O O Si O Si Si Si Si O Si O O O O O Si Si O O O O O O Si O Hf O Hf O O O O O O O O O Hf O Hf Hf O O O O O O Hf Hf O Hf Hf O O O O O O Hf Hf O Hf Hf Hf O O Hf O Hf O O Hf O Hf O O Hf Hf O Hf O O O O O O Hf O O O O Hf O Hf O O O O O Mo O O O O O O Mo O O O Mo Mo O Mo Mo Mo O O O O Mo O Mo O O O O O O O O O O O Mo O O Mo O Mo O O O O", "tags": "011000010001101000101101010110100101011010111000000101110001111011010101222121111121211212211212111121122221112122212222222212112221112211221111111111111111111111111111111111111111111111111111", "positions_angstrom": [[4.136, 7.156, 6.366], [8.501, 0.484, 10.39], [7.552, 1.814, 10.467], [8.192, 3.64, 8.685], [0.783, 10.255, 6.018], [3.46, 0.611, 9.051], [5.888, 6.121, 8.585], [2.77, 6.578, 10.757], [10.328, 5.417, 7.963], [1.398, 2.364, 6.512], [1.23, 7.497, 5.938], [3.695, 10.428, 13.128], [8.02, 9.421, 10.512], [1.045, 3.868, 6.088], [1.873, 3.674, 9.334], [9.166, 0.664, 8.884], [3.33, 0.616, 7.443], [4.938, 7.411, 8.982], [3.659, 10.49, 11.512], [4.761, 0.127, 6.904], [1.839, 8.188, 19.658], [7.677, 5.449, 13.635], [5.347, 4.935, 7.563], [0.312, 0.369, 13.85], [4.253, 4.158, 8.472], [6.56, 8.049, 15.048], [7.31, 9.97, 7.119], [1.455, 6.55, 9.821], [9.042, 8.189, 10.883], [4.71, 5.647, 6.247], [8.404, 3.194, 10.192], [0.608, 2.029, 7.893], [0.932, 1.259, 5.383], [1.495, 1.345, 10.456], [3.703, 7.352, 7.925], [3.382, 5.089, 10.876], [5.804, 9.42, 7.188], [3.859, 2.561, 10.663], [8.508, 5.476, 12.239], [8.168, 1.87, 6.738], [0.812, 2.465, 9.473], [9.794, 10.191, 6.615], [7.037, 3.157, 15.816], [2.745, 1.18, 13.509], [0.86, 3.017, 13.636], [0.265, 6.257, 5.494], [1.03, 7.616, 7.567], [5.348, 8.243, 6.12], [2.071, 10.156, 7.037], [5.714, 8.797, 8.691], [7.937, 3.423, 7.111], [10.006, 2.954, 10.272], [8.584, 0.428, 7.362], [1.353, 1.577, 14.202], [3.4, 3.873, 9.822], [0.311, 4.515, 13.896], [6.418, 3.913, 6.934], [10.377, 4.962, 6.401], [2.784, 7.264, 5.51], [4.095, 7.456, 10.369], [8.311, 6.947, 11.607], [7.964, 4.35, 11.22], [1.656, 2.616, 18.356], [0.256, 6.779, 8.732], [9.776, 10.092, 12.858], [9.599, 7.605, 9.471], [2.973, 2.084, 6.814], [10.189, 8.812, 11.881], [0.846, 8.879, 5.167], [10.064, 5.14, 12.59], [8.918, 4.305, 6.156], [3.115, 1.121, 10.505], [2.359, -0.5, 27.836], [8.979, 6.497, 26.372], [4.845, 1.248, 26.072], [7.48, 4.79, 23.833], [4.843, 4.747, 26.079], [9.261, 7.778, 18.431], [7.821, 3.76, 18.996], [2.796, 3.09, 20.819], [3.462, 6.664, 24.222], [9.292, -0.707, 21.023], [-0.406, 8.246, 26.08], [8.775, 4.749, 22.302], [-0.408, 4.748, 26.085], [-0.454, 6.388, 22.416], [3.702, 4.815, 22.478], [1.066, 1.248, 27.464], [4.749, -0.443, 22.564], [7.608, 2.996, 27.84], [7.569, 1.253, 25.876], [8.95, 9.367, 23.932], [6.393, -0.398, 23.929], [2.322, 1.255, 25.88], [4.416, 2.105, 15.536], [8.979, 2.997, 26.369], [2.025, 1.233, 23.801], [7.872, 5.786, 16.622], [-0.594, 2.976, 22.463], [7.199, 1.48, 23.669], [4.844, 8.246, 26.077], [6.451, 1.336, 19.178], [8.644, 3.12, 24.27], [2.32, 8.245, 25.883], [2.357, 2.997, 27.838], [7.566, 4.746, 25.884], [1.065, 4.746, 27.469], [5.586, -0.365, 18.59], [0.976, -0.472, 24.137], [7.307, 8.165, 23.68], [1.065, 8.246, 27.467], [1.986, 8.27, 23.814], [7.608, -0.5, 27.83], [7.606, 6.497, 27.842], [6.314, 8.246, 27.465], [8.722, 6.515, 24.231], [8.982, -0.502, 26.363], [5.167, 2.996, 27.89], [2.316, 4.746, 25.882], [6.316, 1.248, 27.46], [2.356, 6.496, 27.837], [3.732, -0.502, 26.366], [5.169, -0.501, 27.89], [-0.084, 2.996, 27.896], [2.102, 4.705, 23.743], [6.314, 4.746, 27.467], [0.9, 2.958, 23.907], [4.46, 2.869, 22.328], [-0.081, -0.502, 27.89], [-0.084, 6.499, 27.9], [5.166, 6.498, 27.892], [8.274, 7.573, 21.924], [6.161, 6.292, 23.647], [3.357, 1.136, 22.33], [3.728, 2.997, 26.365], [7.568, 8.243, 25.882], [3.429, 2.94, 24.197], [9.082, 1.096, 23.179], [-0.406, 1.249, 26.077], [3.729, 6.495, 26.366], [5.821, 1.251, 22.122], [4.538, 6.671, 22.5], [6.11, 3.28, 23.594], [3.236, 8.325, 22.145], [-0.124, 3.036, 20.396], [1.244, 7.212, 17.261], [8.536, 9.488, 13.72], [1.451, 3.642, 19.88], [8.902, 9.478, 16.37], [0.982, 6.432, 23.934], [5.735, 5.285, 15.272], [5.186, 0.258, 13.714], [0.688, 1.007, 22.104], [1.519, 5.556, 14.26], [7.821, 4.683, 15.371], [4.286, 8.504, 18.278], [-0.378, 5.158, 17.805], [3.944, 0.996, 17.946], [0.261, 6.559, 18.483], [8.203, 7.7, 19.985], [7.058, 9.053, 19.465], [7.575, 9.674, 15.39], [2.152, 7.358, 14.006], [6.992, 2.802, 20.094], [-0.497, 6.681, 20.407], [4.216, 6.673, 20.412], [0.457, 8.338, 22.395], [1.667, 5.349, 19.432], [-0.422, -0.445, 22.526], [3.537, -0.578, 24.238], [3.536, 8.232, 19.895], [1.73, 1.752, 15.788], [3.513, 7.07, 15.343], [2.177, 7.098, 12.187], [9.643, 4.37, 15.043], [0.756, 8.139, 14.452], [5.024, 6.692, 13.024], [5.586, 3.706, 20.75], [7.216, 6.381, 19.71], [3.739, 3.777, 17.271], [8.041, 2.417, 21.504], [6.287, -0.355, 16.662], [5.87, 1.85, 14.568], [0.842, 4.694, 22.079], [5.785, 8.318, 22.288], [5.228, 6.836, 14.689], [3.181, 9.005, 13.686], [3.038, 2.255, 17.097], [7.514, 0.963, 14.79], [9.389, 0.701, 11.735], [5.901, 2.951, 13.307], [4.429, -0.638, 20.389]]}, "run_times": ["melt and quench of 2 cells with the learned potential PET-MAD, 64 runs (192 atoms): 2,609 to 7,186 s each on 4 vCPUs (AMD EPYC, Intel Xeon).", "r²SCAN relaxation, 127 runs (192 atoms): 134 to 1,825 s each on 16 vCPUs (AMD EPYC, Intel Xeon).", "HSE06 single point, 4 runs (192 atoms): 673 to 874 s each on 16 vCPUs (AMD EPYC)."]}